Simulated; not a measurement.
{"formula": "CsHSeO3", "space_group": "P-1", "property": "effective masses", "method": {"name": "r²SCAN without spin–orbit coupling or phonons, as the bare bands' conductivity masses, averaged over each edge's carriers at 300 K", "program": "The DFT code and BoltzTraP2 26.3.1", "known_error": "We have no test on bands as narrow as its holes', whose masses depend strongly on the functional, and whose real carriers often hop as small polarons, while in our tests the electrons' masses of 12 semiconductors were 8% off HSE06's."}, "notes": ["A carrier's mass is the harmonic mean over directions.", "The distance to the next band is the least at one k-point, among the states within 0.1 eV of the edge.", "Coordinates of k are in the reciprocal axes of the conventional cell.", "The remaining notes are on the crystal's structure and ground state.", "The gap in r²SCAN is typically 20 to 30% too narrow, by our tests."], "structure": {"cell": {"a": 5.558, "b": 6.149, "c": 7.099, "alpha": 110.33, "beta": 107.21, "gamma": 91.26}, "sites": [["Cs", "2i", 0.136, 0.3601, 0.2644], ["H", "2i", 0.2646, 0.9073, 0.4609], ["Se", "2i", 0.4437, 0.173, 0.8136], ["O", "2i", 0.2624, 0.8508, 0.2044], ["O", "2i", 0.2679, 0.9053, 0.6017], ["O", "2i", 0.3457, 0.3817, 0.7237]], "relaxed_in": "r²SCAN", "starting_structure": "a calculated one from the Open Quantum Materials Database"}, "values": {"electron_mass_mₑ": 1.8, "electron_masses_by_direction_mₑ": {"at 18° from the normal to the ab plane": 0.9, "at 16° from b": 2.1, "at 9° from the normal to the bc plane": 16}, "electron_density_of_states_mass_mₑ": 3.8, "effective_density_of_conduction_states_at_300_K_per_cm3": 1.9e+20, "conduction_bottom_at": "near k = (0.32, 0.07, −0.01)", "distance_to_the_next_conduction_band_eV": 0.35, "hole_mass_mₑ": 4.6, "hole_masses_by_direction_mₑ": {"at 17° from the normal to the ab plane": 2.5, "at 16° from b": 4.5, "at 14° from a": 24}, "hole_density_of_states_mass_mₑ": 6.0, "effective_density_of_valence_states_at_300_K_per_cm3": 3.7e+20, "valence_top_at": "zone-boundary point k = (0, 0.5, 0)", "distance_to_the_next_valence_band_eV": 0.5}, "ground_state": {"method": "r²SCAN", "program": "dft", "energy_above_hull_meV_per_atom": 0, "magnetic_order": "none"}, "run_times": {"this_property": ["r²SCAN single point with band energies, 5 runs (12 atoms, 48 k-points): from 6 s (bands at 148 k-points) to 21 s (bands at 320 k-points) on 16 vCPUs, summing to 60 s.", "r²SCAN single point with band energies (12 atoms, 48 k-points, bands at 1 k-point): 17 s on 4 vCPUs (Intel Xeon).", "BoltzTraP2, band interpolation and Boltzmann transport (12 atoms, 4 bands, 667 irreducible k-points): 12 s on 4 vCPUs (Intel Xeon).", "Together these used 18 vCPU-minutes."]}}